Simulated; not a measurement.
{"material": "amorphous Al₆₈Mg₃₂ oxynitride with 18% N", "family": "silicate glasses and oxynitrides", "design": {"base": "Al", "second": "Mg", "second_percent": 32, "third": null, "third_percent": 0, "fourth": null, "fourth_percent": 0, "nitrogen": 18}, "nominal_atomic_percent": {"Al": 30.5, "Mg": 14.35, "N": 9.93, "O": 45.22}, "method": "The learned potential PET-MAD-S 1.6 cooled 6 melts of about 97 atoms (starting temperature 3400 to 4000 K) at 76 to 87 K/ps, with its pressure corrected to DFT's, to 45% of their starting temperature, and then to 300 K in a few ps. r²SCAN+rVV10 then relaxed each glass's atoms and volume at 0 K. Springs kept the hot anions from pairing. So fast a quench leaves more disorder than a real glass has, and the composition may really crystallise or unmix. VASP then calculated the cells in r²SCAN+rVV10 at one k-point, without spin. A cell counts as relaxed if no force is over 0.15 eV/Å. A learned potential proposes how the ions follow a strain or a field, and directions in which it slides are pinned. That can leave one cell's modulus a fifth too high. The moduli are Voigt's averages, an upper bound. Neighbours are counted within 1.32 times the cation's usual distance to its three nearest anions, and their means are over the cations. The mean bond length averages each kind of bond's median. The formation energy is from the elements' crystals and molecules, whose runs had their own cutoff and k-meshes, with no correction. The electrons' responses are plain r²SCAN's. The spectrum is of independent electrons on a finer mesh, with the empty bands raised by HSE06's shift. Tauc's line is fitted where α is 30,000 to 200,000 per cm, and no gap is given where it ends well below the cells' lowest transitions. The index is at 633 nm, from ε∞ in a finite field, with that spectrum's dispersion.", "check_against_measurements": {"summary": "Against measurements on dense films and bulk glasses of oxides and oxynitrides, this method's mean error, and its root-mean-square error in a change, were: density 1% low and 5% (45 cases); Young's modulus 18% low and 21% (29 cases); index 1% high and 3% (34 cases); dielectric constant κ 3% low and 37% (76 cases); Tauc gap 13% low and 23% (31 cases, and 1 with no value). Over amorphous materials of all sorts, they were 1% high and 2% for 50 bond lengths, and 1% high and 13% for 53 coordination numbers. No formation energy or thermal conductivity was compared.", "properties": {"density": {"bar": "met", "least_change_taken_as_resolved": "12%"}, "Young's modulus": {"bar": "missed, with an error in a change of 21% (23% among films), against a bar of 11% and 64% for predicting no change", "least_change_taken_as_resolved": "26%"}, "refractive index": {"bar": "missed, with an error in a change of 4.1% among films, against a bar of 3.5% and 19% for predicting no change", "least_change_taken_as_resolved": "7%"}, "dielectric constant κ": {"bar": "missed, with an error in a change of 37% (45% among films), against a bar of 15% and 90% for predicting no change", "least_change_taken_as_resolved": "57%"}, "Tauc gap": {"bar": "missed, with an error in a change of 23%, against a bar of 9% and 39% for predicting no change", "least_change_taken_as_resolved": "26%"}, "mean bond length": {"bar": "missed, with an error in a change of 2.7% among films, against a bar of 2% and 22% for predicting no change", "least_change_taken_as_resolved": "4%"}, "mean coordination number": {"bar": "missed, with an error in a change of 13% (15% among films), against a bar of 10% and 69% for predicting no change", "least_change_taken_as_resolved": "17%"}}}, "density_g_per_cm3": {"mean": 3.047, "standard_error": 0.02, "cells": 6}, "youngs_modulus_gpa": {"mean": 153.603, "standard_error": 2.569, "cells": 6}, "refractive_index": {"mean": 1.748, "standard_error": 0.004, "cells": 4}, "static_dielectric_constant": {"mean": 10.073, "standard_error": 0.293, "cells": 4}, "tauc_gap_ev": {"mean": 4.406, "standard_error": 0.019, "cells": 4}, "mean_coordination": {"mean": 4.42, "standard_error": 0.019, "cells": 6}, "mean_bond_length_angstrom": {"mean": 1.894, "standard_error": 0.002, "cells": 6}, "formation_energy_ev_per_atom": {"mean": -2.764, "standard_error": 0.004, "cells": 6}, "reuss_lower_bound_on_youngs_modulus_gpa": 141.631, "neighbours": {"Al": {"N": {"number": 1.017, "median_distance_angstrom": 1.857}, "O": {"number": 3.247, "median_distance_angstrom": 1.799}}, "Mg": {"N": {"number": 0.702, "median_distance_angstrom": 2.121}, "O": {"number": 4.048, "median_distance_angstrom": 2.037}}, "N": {"Al": {"number": 3.121, "median_distance_angstrom": 1.857}, "Mg": {"number": 1.017, "median_distance_angstrom": 2.121}}, "O": {"Al": {"number": 2.189, "median_distance_angstrom": 1.799}, "Mg": {"number": 1.288, "median_distance_angstrom": 2.037}}}, "spectrum": {"note": "Near and below the gap it includes the defect states that so fast a quench leaves.", "photon_energy_ev": [3.4, 3.9, 4.4, 4.9, 5.4, 5.9, 6.4, 6.9, 7.4], "epsilon_2": [0.0, 0.015, 0.035, 0.11, 0.197, 0.392, 0.612, 0.822, 1.047]}, "notes_on_the_results": {"remarks": ["HSE06's highest filled and lowest empty levels at Γ, which may be a defect's, lie 3.95, 4.62, 3.83, 4.07 eV apart in the cells. It puts the six levels on each side of the gap 0.94 eV further apart, on average, than r²SCAN does.", "Tauc's line is fitted to the cells' mean r²SCAN spectrum of independent electrons, raised by that much, where α is 30,000 to 200,000 cm⁻¹. α first reaches 10,000 cm⁻¹ at 4.80 eV and 100,000 cm⁻¹ at 6.45 eV.", "The cells' own indices are 1.746, 1.755, 1.739, 1.754, and those cells' mean density is 3.043 g/cm³."]}, "run_times": ["melt and quench on the learned potential PET-MAD-S 1.6 (with VASP's single points, to correct its pressure), 6 runs (96 to 98 atoms): 5,307 to 5,393 s each on 4 vCPUs (AMD EPYC).", "r²SCAN+rVV10 relaxation in VASP, 6 runs (96 to 98 atoms): 162 to 353 s each on 16 vCPUs (AMD EPYC, Intel Xeon).", "r²SCAN response to a field in VASP, 4 runs (96 to 98 atoms): 753 to 1,519 s each on 16 vCPUs (AMD EPYC).", "r²SCAN+rVV10 force constants in VASP, 4 runs (96 to 98 atoms): 373 to 791 s each on 16 vCPUs (AMD EPYC, Intel Xeon).", "r²SCAN+rVV10 elastic constants in VASP, 6 runs (96 to 98 atoms): 526 to 1,005 s each on 16 vCPUs (AMD EPYC, Intel Xeon).", "HSE06 levels in VASP, 4 runs (96 to 98 atoms): 101 to 155 s each on 16 vCPUs (AMD EPYC, Intel Xeon).", "r²SCAN optical spectrum in VASP, 4 runs (96 to 98 atoms): 291 to 430 s each on 16 vCPUs (AMD EPYC)."]}